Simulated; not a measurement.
{"formula": "Ag4Au2In", "space_group": "C2/m", "property": "Bader charges", "method": {"name": "r²SCAN, with Bader's analysis of the density", "program": "our DFT code", "known_error": "In our tests on over 100 crystals, our DFT code's and VASP's mean charges of an element differed by 0.01 e in the median, and by about 0.3 e at most, in perchlorates, where our DFT code's match a calculation with all the electrons."}, "notes": ["A Bader charge is not an oxidation state: in a salt it's usually smaller, and in an alloy it also counts how the atoms share the space.", "Our own script averages the atoms' charges, and gives any maximum of the density on a bond between two like atoms of a non-metal or metalloid to those atoms.", "Electrons between the atoms, as in an electride, count as an atom's unless the density has a maximum there.", "The values leave out spin–orbit coupling."], "structure": {"cell": {"a": 6.624, "b": 8.952, "c": 4.6, "beta": 93.27}, "sites": [["Ag", "8j", 0.1341, 0.2817, 0.7513], ["Au", "4i", 0.3331, 0, 0.6923], ["In", "2a", 0, 0, 0]], "relaxed_in": "r²SCAN", "starting_structure": "a calculated one from the Alexandria database"}, "values": {"mean_charges_e": {"Ag": 0.06, "Au": -0.43, "In": 0.62}, "mean_basin_volumes_Å3": {"Ag": 18.1, "Au": 21.9, "In": 20.2}}, "ground_state": {"method": "r²SCAN", "program": "our DFT code", "energy_above_hull_meV_per_atom": 97, "magnetic_order": "none"}, "run_times": {"this_property": ["Our DFT code, r²SCAN single point with Bader charges (7 atoms, 648 k-points): 34 s on 4 vCPUs (AMD EPYC)."]}}